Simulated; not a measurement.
{"material": "amorphous Y₀.₆Si₀.₄O₁.₇ on GaN", "family": "amorphous insulators on GaN and silicon carbide", "design": {"channel": "GaN", "host": "Y", "guest": "Si", "share": 0.4, "nitrogen": 0}, "what": "one periodic stack of amorphous Y₀.₆Si₀.₄O₁.₇ and GaN(0001), with two interfaces", "formula": "Ga120Y24H18N120O77Si16", "method": "Quenched from the melt with the learned potential PET-MAD, and partly relaxed in r²SCAN with the channel's inner planes held. The barriers use this stack's line-up, HSE06 edges for the channel, and dielectric-dependent PBE0 edges for the vibrating glass. The channel is two mirrored halves, whose backs are capped with hydrogen and face each other across a gap.", "check_against_measurements": {"summary": "Barriers for holes were compared with 18 photoemission values from three groups, mostly of simple oxides on GaN. A change of insulator within one group's values was 0.63 eV off, against 1.03 eV for predicting no change, but among the metal oxides alone it was hardly better than predicting no change. Barriers for electrons failed the same check (1.6 eV off, no better than no change), and oxynitrides, the interface's own dipole and the other properties are unchecked.", "properties": {"barrier for holes": {"bar": "missed, with an error in a change of 0.63 eV, where 0.5 was allowed and predicting no change gives 1.03", "least_change_taken_as_resolved": "0.65 eV"}}, "failed": {"barrier for electrons": "an error in a change of 1.63 eV, against a bar of 0.50 and 1.60 for predicting no change"}}, "known_limit": "Against 12 measured cases on GaN and SiC, ten of this method's conduction edges were within about 0.8 eV, as often high as low. MgO's was about 3 eV too low, and that of an oxide of Al and Ti 1.5 eV too high. So a change in the barrier for electrons between insulators was no better than predicting none.", "caveats": ["By our own rule, a cell is partly crystallised if its cations' strongest Bragg peak is over half a perfect crystal's. Glassy ones have 0.15 to 0.4 of it, and some lie between.", "The hybrid's gaps of these glasses can miss those of real films by about 2 eV either way. Silica's is 9.9 eV against a measured 8.9 (Afanas'ev and Stesmans, 2000), and MgO's barriers on GaN are 2.3 eV for holes and 0.1 for electrons, against a measured 1.2 and 2.8 (Supardan and colleagues, 2019)."], "quench_ps": 13.8, "partly_crystallised": false, "strongest_bragg_peak_of_the_cations": 0.226, "barriers_ev": {"electrons": 2.502, "holes": 1.25}, "r2scan_gap_at_one_k_point_ev": 2.008, "largest_force_left_ev_angstrom": 0.123, "structure_from_learned_potential": {"lattice_angstrom": [[9.567, 5.524, 0.0], [-9.567, 5.524, 0.0], [0.0, 0.0, 46.354]], "sites_fractional": [["Ga", 0.9986, 0.5033, 0.6055], ["Ga", 0.1611, 0.8283, 0.6064], ["Ga", 0.9958, 0.9975, 0.6045], ["Ga", 0.166, 0.3298, 0.6021], ["Ga", 0.3288, 0.6615, 0.6117], ["Ga", 0.3302, 0.1653, 0.6012], ["Ga", 0.4972, 0.496, 0.6014], ["Ga", 0.6629, 0.8302, 0.6036], ["Ga", 0.5064, 0.9983, 0.6055], ["Ga", 0.6673, 0.3295, 0.6043], ["Ga", 0.8272, 0.6647, 0.6031], ["Ga", 0.8399, 0.1739, 0.6066], ["N", 0.1688, 0.6671, 0.5926], ["N", 0.3329, 0.9964, 0.5926], ["N", 0.1619, 0.1618, 0.5892], ["N", 0.3312, 0.5002, 0.5916], ["N", 0.4932, 0.8248, 0.5926], ["N", 0.5001, 0.3295, 0.5904], ["N", 0.664, 0.6656, 0.5894], ["N", 0.8304, 0.9996, 0.5919], ["N", 0.6703, 0.1651, 0.591], ["N", 0.8316, 0.5002, 0.5911], ["N", 0.9964, 0.8312, 0.5916], ["N", 0.0029, 0.339, 0.591], ["Ga", 0.1681, 0.6667, 0.5503], ["Ga", 0.3333, 0.9983, 0.5496], ["Ga", 0.1656, 0.1659, 0.5479], ["Ga", 0.3327, 0.5017, 0.5494], ["Ga", 0.4977, 0.831, 0.5501], ["Ga", 0.5008, 0.333, 0.5483], ["Ga", 0.6669, 0.6673, 0.548], ["Ga", 0.8329, 0.0005, 0.5495], ["Ga", 0.6673, 0.166, 0.5493], ["Ga", 0.8336, 0.5, 0.549], ["Ga", 0.0003, 0.8334, 0.5492], ["Ga", 0.9996, 0.3341, 0.5491], ["N", 0.0, 0.5, 0.5354], ["N", 0.1667, 0.8333, 0.5354], ["N", 0.0, 0.0, 0.5354], ["N", 0.1667, 0.3333, 0.5354], ["N", 0.3333, 0.6667, 0.5354], ["N", 0.3333, 0.1667, 0.5354], ["N", 0.5, 0.5, 0.5354], ["N", 0.6667, 0.8333, 0.5354], ["N", 0.5, 0.0, 0.5354], ["N", 0.6667, 0.3333, 0.5354], ["N", 0.8333, 0.6667, 0.5354], ["N", 0.8333, 0.1667, 0.5354], ["Ga", 0.0, 0.5, 0.4932], ["Ga", 0.1667, 0.8333, 0.4932], ["Ga", 0.0, 0.0, 0.4932], ["Ga", 0.1667, 0.3333, 0.4932], ["Ga", 0.3333, 0.6667, 0.4932], ["Ga", 0.3333, 0.1667, 0.4932], ["Ga", 0.5, 0.5, 0.4932], ["Ga", 0.6667, 0.8333, 0.4932], ["Ga", 0.5, 0.0, 0.4932], ["Ga", 0.6667, 0.3333, 0.4932], ["Ga", 0.8333, 0.6667, 0.4932], ["Ga", 0.8333, 0.1667, 0.4932], ["N", 0.1667, 0.6667, 0.4794], ["N", 0.3333, 1.0, 0.4794], ["N", 0.1667, 0.1667, 0.4794], ["N", 0.3333, 0.5, 0.4794], ["N", 0.5, 0.8333, 0.4794], ["N", 0.5, 0.3333, 0.4794], ["N", 0.6667, 0.6667, 0.4794], ["N", 0.8333, 1.0, 0.4794], ["N", 0.6667, 0.1667, 0.4794], ["N", 0.8333, 0.5, 0.4794], ["N", 0.0, 0.8333, 0.4794], ["N", 1.0, 0.3333, 0.4794], ["Ga", 0.1667, 0.6667, 0.4372], ["Ga", 0.3333, 1.0, 0.4372], ["Ga", 0.1667, 0.1667, 0.4372], ["Ga", 0.3333, 0.5, 0.4372], ["Ga", 0.5, 0.8333, 0.4372], ["Ga", 0.5, 0.3333, 0.4372], ["Ga", 0.6667, 0.6667, 0.4372], ["Ga", 0.8333, 1.0, 0.4372], ["Ga", 0.6667, 0.1667, 0.4372], ["Ga", 0.8333, 0.5, 0.4372], ["Ga", 0.0, 0.8333, 0.4372], ["Ga", 1.0, 0.3333, 0.4372], ["N", 0.0, 0.5, 0.4234], ["N", 0.1667, 0.8333, 0.4234], ["N", 0.0, 0.0, 0.4234], ["N", 0.1667, 0.3333, 0.4234], ["N", 0.3333, 0.6667, 0.4234], ["N", 0.3333, 0.1667, 0.4234], ["N", 0.5, 0.5, 0.4234], ["N", 0.6667, 0.8333, 0.4234], ["N", 0.5, 0.0, 0.4234], ["N", 0.6667, 0.3333, 0.4234], ["N", 0.8333, 0.6667, 0.4234], ["N", 0.8333, 0.1667, 0.4234], ["Ga", 0.0, 0.5, 0.3812], ["Ga", 0.1667, 0.8333, 0.3812], ["Ga", 0.0, 0.0, 0.3812], ["Ga", 0.1667, 0.3333, 0.3812], ["Ga", 0.3333, 0.6667, 0.3812], ["Ga", 0.3333, 0.1667, 0.3812], ["Ga", 0.5, 0.5, 0.3812], ["Ga", 0.6667, 0.8333, 0.3812], ["Ga", 0.5, 0.0, 0.3812], ["Ga", 0.6667, 0.3333, 0.3812], ["Ga", 0.8333, 0.6667, 0.3812], ["Ga", 0.8333, 0.1667, 0.3812], ["N", 0.1667, 0.6667, 0.3674], ["N", 0.3333, 1.0, 0.3674], ["N", 0.1667, 0.1667, 0.3674], ["N", 0.3333, 0.5, 0.3674], ["N", 0.5, 0.8333, 0.3674], ["N", 0.5, 0.3333, 0.3674], ["N", 0.6667, 0.6667, 0.3674], ["N", 0.8333, 1.0, 0.3674], ["N", 0.6667, 0.1667, 0.3674], ["N", 0.8333, 0.5, 0.3674], ["N", 0.0, 0.8333, 0.3674], ["N", 1.0, 0.3333, 0.3674], ["H", 0.3333, 1.0, 0.3454], ["H", 0.1667, 0.1667, 0.3454], ["H", 0.3333, 0.5, 0.3454], ["H", 0.5, 0.8333, 0.3454], ["H", 0.6667, 0.6667, 0.3454], ["H", 0.6667, 0.1667, 0.3454], ["H", 0.8333, 0.5, 0.3454], ["H", 0.0, 0.8333, 0.3454], ["H", 1.0, 0.3333, 0.3454], ["Ga", 0.0024, 0.4988, 0.9982], ["Ga", 0.168, 0.8393, 0.9952], ["Ga", 0.0002, 0.0055, 0.9987], ["Ga", 0.1717, 0.3388, 0.9999], ["Ga", 0.3342, 0.6678, 0.0022], ["Ga", 0.3357, 0.1675, 0.007], ["Ga", 0.5018, 0.5013, 0.0017], ["Ga", 0.6678, 0.8338, 0.9972], ["Ga", 0.5003, 0.9975, 0.0032], ["Ga", 0.6679, 0.3305, 0.9993], ["Ga", 0.8364, 0.6709, 0.9974], ["Ga", 0.8308, 0.1627, 0.0017], ["N", 0.1662, 0.6709, 0.0122], ["N", 0.3333, 0.9994, 0.0143], ["N", 0.1702, 0.1712, 0.0136], ["N", 0.3342, 0.5012, 0.0157], ["N", 0.5027, 0.8321, 0.0146], ["N", 0.5041, 0.334, 0.0142], ["N", 0.6696, 0.6687, 0.0129], ["N", 0.8303, 0.9973, 0.0143], ["N", 0.6665, 0.167, 0.0155], ["N", 0.8335, 0.5006, 0.012], ["N", 0.003, 0.838, 0.0123], ["N", 0.0011, 0.3311, 0.0134], ["Ga", 0.166, 0.6676, 0.055], ["Ga", 0.3323, 0.9975, 0.0567], ["Ga", 0.165, 0.167, 0.0565], ["Ga", 0.3332, 0.5, 0.0568], ["Ga", 0.5015, 0.8326, 0.0563], ["Ga", 0.5024, 0.3349, 0.0568], ["Ga", 0.6684, 0.6684, 0.0552], ["Ga", 0.8323, 0.9988, 0.0558], ["Ga", 0.6672, 0.1674, 0.0567], ["Ga", 0.8337, 0.5008, 0.0548], ["Ga", 0.0007, 0.8338, 0.0546], ["Ga", 0.0002, 0.3335, 0.0557], ["N", 0.0, 0.5, 0.0698], ["N", 0.1667, 0.8333, 0.0698], ["N", 0.0, 0.0, 0.0698], ["N", 0.1667, 0.3333, 0.0698], ["N", 0.3333, 0.6667, 0.0698], ["N", 0.3333, 0.1667, 0.0698], ["N", 0.5, 0.5, 0.0698], ["N", 0.6667, 0.8333, 0.0698], ["N", 0.5, 0.0, 0.0698], ["N", 0.6667, 0.3333, 0.0698], ["N", 0.8333, 0.6667, 0.0698], ["N", 0.8333, 0.1667, 0.0698], ["Ga", 0.0, 0.5, 0.1121], ["Ga", 0.1667, 0.8333, 0.1121], ["Ga", 0.0, 0.0, 0.1121], ["Ga", 0.1667, 0.3333, 0.1121], ["Ga", 0.3333, 0.6667, 0.1121], ["Ga", 0.3333, 0.1667, 0.1121], ["Ga", 0.5, 0.5, 0.1121], ["Ga", 0.6667, 0.8333, 0.1121], ["Ga", 0.5, 0.0, 0.1121], ["Ga", 0.6667, 0.3333, 0.1121], ["Ga", 0.8333, 0.6667, 0.1121], ["Ga", 0.8333, 0.1667, 0.1121], ["N", 0.1667, 0.6667, 0.1259], ["N", 0.3333, 1.0, 0.1259], ["N", 0.1667, 0.1667, 0.1259], ["N", 0.3333, 0.5, 0.1259], ["N", 0.5, 0.8333, 0.1259], ["N", 0.5, 0.3333, 0.1259], ["N", 0.6667, 0.6667, 0.1259], ["N", 0.8333, 1.0, 0.1259], ["N", 0.6667, 0.1667, 0.1259], ["N", 0.8333, 0.5, 0.1259], ["N", 0.0, 0.8333, 0.1259], ["N", 1.0, 0.3333, 0.1259], ["Ga", 0.1667, 0.6667, 0.1681], ["Ga", 0.3333, 1.0, 0.1681], ["Ga", 0.1667, 0.1667, 0.1681], ["Ga", 0.3333, 0.5, 0.1681], ["Ga", 0.5, 0.8333, 0.1681], ["Ga", 0.5, 0.3333, 0.1681], ["Ga", 0.6667, 0.6667, 0.1681], ["Ga", 0.8333, 1.0, 0.1681], ["Ga", 0.6667, 0.1667, 0.1681], ["Ga", 0.8333, 0.5, 0.1681], ["Ga", 0.0, 0.8333, 0.1681], ["Ga", 1.0, 0.3333, 0.1681], ["N", 0.0, 0.5, 0.1819], ["N", 0.1667, 0.8333, 0.1819], ["N", 0.0, 0.0, 0.1819], ["N", 0.1667, 0.3333, 0.1819], ["N", 0.3333, 0.6667, 0.1819], ["N", 0.3333, 0.1667, 0.1819], ["N", 0.5, 0.5, 0.1819], ["N", 0.6667, 0.8333, 0.1819], ["N", 0.5, 0.0, 0.1819], ["N", 0.6667, 0.3333, 0.1819], ["N", 0.8333, 0.6667, 0.1819], ["N", 0.8333, 0.1667, 0.1819], ["Ga", 0.0, 0.5, 0.2241], ["Ga", 0.1667, 0.8333, 0.2241], ["Ga", 0.0, 0.0, 0.2241], ["Ga", 0.1667, 0.3333, 0.2241], ["Ga", 0.3333, 0.6667, 0.2241], ["Ga", 0.3333, 0.1667, 0.2241], ["Ga", 0.5, 0.5, 0.2241], ["Ga", 0.6667, 0.8333, 0.2241], ["Ga", 0.5, 0.0, 0.2241], ["Ga", 0.6667, 0.3333, 0.2241], ["Ga", 0.8333, 0.6667, 0.2241], ["Ga", 0.8333, 0.1667, 0.2241], ["N", 0.1667, 0.6667, 0.2379], ["N", 0.3333, 1.0, 0.2379], ["N", 0.1667, 0.1667, 0.2379], ["N", 0.3333, 0.5, 0.2379], ["N", 0.5, 0.8333, 0.2379], ["N", 0.5, 0.3333, 0.2379], ["N", 0.6667, 0.6667, 0.2379], ["N", 0.8333, 1.0, 0.2379], ["N", 0.6667, 0.1667, 0.2379], ["N", 0.8333, 0.5, 0.2379], ["N", 0.0, 0.8333, 0.2379], ["N", 1.0, 0.3333, 0.2379], ["H", 0.3333, 1.0, 0.2599], ["H", 0.1667, 0.1667, 0.2599], ["H", 0.3333, 0.5, 0.2599], ["H", 0.5, 0.8333, 0.2599], ["H", 0.6667, 0.6667, 0.2599], ["H", 0.6667, 0.1667, 0.2599], ["H", 0.8333, 0.5, 0.2599], ["H", 0.0, 0.8333, 0.2599], ["H", 1.0, 0.3333, 0.2599], ["Y", 0.4575, 0.5216, 0.8221], ["O", 0.6612, 0.2068, 0.7533], ["O", 0.6645, 0.5896, 0.8417], ["O", 0.5847, 0.8938, 0.7002], ["Si", 0.4599, 0.8934, 0.8711], ["Y", 0.8467, 0.3843, 0.7336], ["O", 0.0176, 0.0834, 0.8599], ["O", 0.5178, 0.9989, 0.9636], ["Y", 0.7526, 0.5108, 0.8037], ["O", 0.1732, 0.3013, 0.6422], ["O", 0.1456, 0.2681, 0.9027], ["O", 0.129, 0.614, 0.8523], ["O", 0.0271, 0.3855, 0.7138], ["O", 0.0673, 0.7064, 0.7127], ["Si", 0.7557, 0.2611, 0.825], ["O", 0.8639, 0.3584, 0.9093], ["O", 0.3223, 0.9368, 0.7069], ["O", 0.3, 0.7154, 0.7317], ["O", 0.1447, 0.8297, 0.6462], ["Y", 0.244, 0.9525, 0.9142], ["O", 0.1966, 0.3823, 0.9599], ["O", 0.1954, 0.8819, 0.9574], ["O", 0.8464, 0.5433, 0.7594], ["O", 0.8149, 0.7879, 0.882], ["O", 0.5013, 0.9526, 0.7642], ["O", 0.6443, 0.3114, 0.836], ["O", 0.8532, 0.763, 0.793], ["Si", 0.6494, 0.6552, 0.6548], ["O", 0.5151, 0.9966, 0.6447], ["Si", 0.757, 0.8422, 0.7932], ["Y", 0.894, 0.5474, 0.9298], ["O", 0.3626, 0.6582, 0.9629], ["O", 0.2852, 0.438, 0.6958], ["O", 0.6725, 0.8362, 0.957], ["Y", 0.5031, 0.8236, 0.9302], ["O", 0.4918, 0.3748, 0.728], ["O", 0.6645, 0.8048, 0.6442], ["Si", 0.0426, 0.1071, 0.8942], ["O", 0.3801, 0.3267, 0.8427], ["O", 0.4509, 0.133, 0.7916], ["O", 0.3887, 0.7962, 0.8426], ["O", 0.9907, 0.0462, 0.9617], ["O", 0.7834, 0.9223, 0.7617], ["Y", 0.7676, 0.0207, 0.6726], ["Si", 0.3531, 0.5124, 0.9505], ["Si", 0.1583, 0.1555, 0.6551], ["O", 0.075, 0.9933, 0.9079], ["O", 0.0143, 0.021, 0.6448], ["Si", 0.5725, 0.1037, 0.7804], ["O", 0.515, 0.2096, 0.686], ["O", 0.5244, 0.5096, 0.6406], ["O", 0.4667, 0.4756, 0.9633], ["O", 0.9979, 0.4774, 0.9593], ["O", 0.7988, 0.6684, 0.6443], ["O", 0.8876, 0.071, 0.9065], ["Y", 0.6633, 0.2669, 0.8858], ["O", 0.5848, 0.867, 0.8828], ["Y", 0.3441, 0.0026, 0.6625], ["Y", 0.105, 0.4275, 0.668], ["Y", 0.5494, 0.0465, 0.7188], ["O", 0.5439, 0.4641, 0.7834], ["Y", 0.3594, 0.3751, 0.8875], ["O", 0.2875, 0.5903, 0.8078], ["O", 0.3325, 0.5389, 0.8588], ["O", 0.8707, 0.8286, 0.7179], ["O", 0.8091, 0.223, 0.8541], ["O", 0.8223, 0.9444, 0.8205], ["O", 0.6749, 0.1136, 0.8062], ["O", 0.5982, 0.6199, 0.6876], ["O", 0.3057, 0.6258, 0.6512], ["Y", 0.9588, 0.6581, 0.671], ["Si", 0.2214, 0.8036, 0.7272], ["O", 0.7332, 0.1958, 0.6918], ["Y", 0.2534, 0.0972, 0.7712], ["Si", 0.894, 0.9673, 0.7345], ["Y", 0.4144, 0.7292, 0.7735], ["O", 0.7977, 0.1633, 0.9619], ["O", 0.6221, 0.0996, 0.9169], ["Si", 0.0768, 0.7137, 0.8672], ["O", 0.1894, 0.8667, 0.7563], ["O", 0.9196, 0.6627, 0.8508], ["Si", 0.6482, 0.1449, 0.9502], ["O", 0.7239, 0.5084, 0.8923], ["O", 0.3567, 0.8462, 0.899], ["Y", 0.8679, 0.8736, 0.9344], ["O", 0.848, 0.6854, 0.9577], ["O", 0.8985, 0.0845, 0.713], ["O", 0.183, 0.0432, 0.8125], ["O", 0.5169, 0.0508, 0.8604], ["Y", 0.7829, 0.0174, 0.8622], ["O", 0.645, 0.2863, 0.9596], ["O", 0.3913, 0.5525, 0.9172], ["Y", 0.4292, 0.6695, 0.6989], ["Y", 0.0001, 0.9078, 0.8358], ["Y", 0.13, 0.2671, 0.7253], ["Si", 0.4508, 0.4419, 0.7543], ["Y", 0.3815, 0.1329, 0.8415], ["O", 0.9994, 0.5217, 0.6453], ["Y", 0.985, 0.2909, 0.9338], ["O", 0.0518, 0.0433, 0.749], ["O", 0.8818, 0.1972, 0.6447], ["O", 0.3955, 0.1858, 0.8907], ["Y", 0.9555, 0.7555, 0.7509], ["O", 0.6817, 0.3295, 0.643], ["O", 0.0545, 0.7035, 0.9015], ["Si", 0.2761, 0.6278, 0.8418], ["O", 0.2858, 0.3175, 0.7615], ["O", 0.1948, 0.1692, 0.6889], ["O", 0.7811, 0.4478, 0.6927], ["O", 0.856, 0.3841, 0.8035], ["Si", 0.6825, 0.2966, 0.6763], ["O", 0.5914, 0.741, 0.7972], ["O", 0.1692, 0.8802, 0.8594], ["Si", 0.7695, 0.635, 0.8694], ["O", 0.4497, 0.5865, 0.7457], ["O", 0.3025, 0.1624, 0.6417], ["Y", 0.439, 0.3721, 0.6843]]}, "structure_after_r2scan": {"lattice_angstrom": [[9.567, 5.524, 0.0], [-9.567, 5.524, 0.0], [0.0, 0.0, 46.354]], "sites_fractional": [["Ga", 0.9985, 0.5035, 0.606], ["Ga", 0.1611, 0.8283, 0.6067], ["Ga", 0.9958, 0.9976, 0.6049], ["Ga", 0.1659, 0.3299, 0.6024], ["Ga", 0.3288, 0.6616, 0.6115], ["Ga", 0.3303, 0.1653, 0.6013], ["Ga", 0.4973, 0.4963, 0.6018], ["Ga", 0.6632, 0.8306, 0.6037], ["Ga", 0.5063, 0.9985, 0.6059], ["Ga", 0.667, 0.3293, 0.6044], ["Ga", 0.827, 0.6647, 0.6034], ["Ga", 0.8395, 0.1735, 0.6067], ["N", 0.1685, 0.6672, 0.5926], ["N", 0.3328, 0.9965, 0.5926], ["N", 0.1619, 0.1619, 0.5893], ["N", 0.3313, 0.5, 0.5917], ["N", 0.4939, 0.8255, 0.5926], ["N", 0.4999, 0.33, 0.5904], ["N", 0.6642, 0.6658, 0.5896], ["N", 0.8308, 0.9997, 0.592], ["N", 0.67, 0.1652, 0.591], ["N", 0.8313, 0.5001, 0.5913], ["N", 0.9964, 0.8313, 0.5918], ["N", 0.0031, 0.3393, 0.5912], ["Ga", 0.168, 0.6667, 0.5505], ["Ga", 0.3334, 0.9983, 0.5498], ["Ga", 0.1655, 0.166, 0.548], ["Ga", 0.3327, 0.5016, 0.5495], ["Ga", 0.4977, 0.8311, 0.5502], ["Ga", 0.5008, 0.3331, 0.5485], ["Ga", 0.667, 0.6673, 0.5482], ["Ga", 0.833, 0.0005, 0.5496], ["Ga", 0.6673, 0.166, 0.5494], ["Ga", 0.8337, 0.5, 0.5492], ["Ga", 0.0002, 0.8334, 0.5494], ["Ga", 0.9997, 0.3343, 0.5493], ["N", 0.0, 0.5, 0.5354], ["N", 0.1667, 0.8333, 0.5354], ["N", 0.0, 0.0, 0.5354], ["N", 0.1667, 0.3333, 0.5354], ["N", 0.3333, 0.6667, 0.5354], ["N", 0.3333, 0.1667, 0.5354], ["N", 0.5, 0.5, 0.5354], ["N", 0.6667, 0.8333, 0.5354], ["N", 0.5, 0.0, 0.5354], ["N", 0.6667, 0.3333, 0.5354], ["N", 0.8333, 0.6667, 0.5354], ["N", 0.8333, 0.1667, 0.5354], ["Ga", 0.0, 0.5, 0.4932], ["Ga", 0.1667, 0.8333, 0.4932], ["Ga", 0.0, 0.0, 0.4932], ["Ga", 0.1667, 0.3333, 0.4932], ["Ga", 0.3333, 0.6667, 0.4932], ["Ga", 0.3333, 0.1667, 0.4932], ["Ga", 0.5, 0.5, 0.4932], ["Ga", 0.6667, 0.8333, 0.4932], ["Ga", 0.5, 0.0, 0.4932], ["Ga", 0.6667, 0.3333, 0.4932], ["Ga", 0.8333, 0.6667, 0.4932], ["Ga", 0.8333, 0.1667, 0.4932], ["N", 0.1667, 0.6667, 0.4794], ["N", 0.3333, 1.0, 0.4794], ["N", 0.1667, 0.1667, 0.4794], ["N", 0.3333, 0.5, 0.4794], ["N", 0.5, 0.8333, 0.4794], ["N", 0.5, 0.3333, 0.4794], ["N", 0.6667, 0.6667, 0.4794], ["N", 0.8333, 1.0, 0.4794], ["N", 0.6667, 0.1667, 0.4794], ["N", 0.8333, 0.5, 0.4794], ["N", 0.0, 0.8333, 0.4794], ["N", 1.0, 0.3333, 0.4794], ["Ga", 0.1667, 0.6667, 0.4372], ["Ga", 0.3333, 1.0, 0.4372], ["Ga", 0.1667, 0.1667, 0.4372], ["Ga", 0.3333, 0.5, 0.4372], ["Ga", 0.5, 0.8333, 0.4372], ["Ga", 0.5, 0.3333, 0.4372], ["Ga", 0.6667, 0.6667, 0.4372], ["Ga", 0.8333, 1.0, 0.4372], ["Ga", 0.6667, 0.1667, 0.4372], ["Ga", 0.8333, 0.5, 0.4372], ["Ga", 0.0, 0.8333, 0.4372], ["Ga", 1.0, 0.3333, 0.4372], ["N", 0.0, 0.5, 0.4234], ["N", 0.1667, 0.8333, 0.4234], ["N", 0.0, 0.0, 0.4234], ["N", 0.1667, 0.3333, 0.4234], ["N", 0.3333, 0.6667, 0.4234], ["N", 0.3333, 0.1667, 0.4234], ["N", 0.5, 0.5, 0.4234], ["N", 0.6667, 0.8333, 0.4234], ["N", 0.5, 0.0, 0.4234], ["N", 0.6667, 0.3333, 0.4234], ["N", 0.8333, 0.6667, 0.4234], ["N", 0.8333, 0.1667, 0.4234], ["Ga", 0.0, 0.5, 0.3812], ["Ga", 0.1667, 0.8333, 0.3812], ["Ga", 0.0, 0.0, 0.3812], ["Ga", 0.1667, 0.3333, 0.3812], ["Ga", 0.3333, 0.6667, 0.3812], ["Ga", 0.3333, 0.1667, 0.3812], ["Ga", 0.5, 0.5, 0.3812], ["Ga", 0.6667, 0.8333, 0.3812], ["Ga", 0.5, 0.0, 0.3812], ["Ga", 0.6667, 0.3333, 0.3812], ["Ga", 0.8333, 0.6667, 0.3812], ["Ga", 0.8333, 0.1667, 0.3812], ["N", 0.1667, 0.6667, 0.3674], ["N", 0.3333, 1.0, 0.3674], ["N", 0.1667, 0.1667, 0.3674], ["N", 0.3333, 0.5, 0.3674], ["N", 0.5, 0.8333, 0.3674], ["N", 0.5, 0.3333, 0.3674], ["N", 0.6667, 0.6667, 0.3674], ["N", 0.8333, 1.0, 0.3674], ["N", 0.6667, 0.1667, 0.3674], ["N", 0.8333, 0.5, 0.3674], ["N", 0.0, 0.8333, 0.3674], ["N", 1.0, 0.3333, 0.3674], ["H", 0.3333, 1.0, 0.3454], ["H", 0.1667, 0.1667, 0.3454], ["H", 0.3333, 0.5, 0.3454], ["H", 0.5, 0.8333, 0.3454], ["H", 0.6667, 0.6667, 0.3454], ["H", 0.6667, 0.1667, 0.3454], ["H", 0.8333, 0.5, 0.3454], ["H", 0.0, 0.8333, 0.3454], ["H", 1.0, 0.3333, 0.3454], ["Ga", 0.0025, 0.4997, 0.9982], ["Ga", 0.169, 0.8411, 0.9955], ["Ga", 0.9998, 0.005, 0.9989], ["Ga", 0.1718, 0.3392, 0.0], ["Ga", 0.3343, 0.6684, 0.0023], ["Ga", 0.3355, 0.1675, 0.0066], ["Ga", 0.5017, 0.5016, 0.0018], ["Ga", 0.6679, 0.8341, 0.9974], ["Ga", 0.5008, 0.998, 0.0035], ["Ga", 0.6676, 0.3304, 0.9995], ["Ga", 0.8369, 0.6715, 0.9977], ["Ga", 0.8315, 0.1634, 0.0017], ["N", 0.1667, 0.6716, 0.0123], ["N", 0.3344, 0.0005, 0.0146], ["N", 0.1702, 0.1715, 0.0136], ["N", 0.3342, 0.5015, 0.0158], ["N", 0.5029, 0.8323, 0.0147], ["N", 0.504, 0.3343, 0.0142], ["N", 0.6697, 0.669, 0.0131], ["N", 0.8302, 0.9978, 0.0144], ["N", 0.6673, 0.1676, 0.0156], ["N", 0.8336, 0.5008, 0.0122], ["N", 0.0035, 0.8383, 0.0126], ["N", 0.0016, 0.3319, 0.0134], ["Ga", 0.1659, 0.6678, 0.0549], ["Ga", 0.3324, 0.9978, 0.0567], ["Ga", 0.1651, 0.1671, 0.0563], ["Ga", 0.3331, 0.5001, 0.0568], ["Ga", 0.5015, 0.8326, 0.0563], ["Ga", 0.5023, 0.3348, 0.0567], ["Ga", 0.6684, 0.6685, 0.0552], ["Ga", 0.8321, 0.9989, 0.0558], ["Ga", 0.6673, 0.1674, 0.0567], ["Ga", 0.8337, 0.5009, 0.0548], ["Ga", 0.0007, 0.8338, 0.0547], ["Ga", 0.0002, 0.3336, 0.0556], ["N", 0.0, 0.5, 0.0698], ["N", 0.1667, 0.8333, 0.0698], ["N", 0.0, 0.0, 0.0698], ["N", 0.1667, 0.3333, 0.0698], ["N", 0.3333, 0.6667, 0.0698], ["N", 0.3333, 0.1667, 0.0698], ["N", 0.5, 0.5, 0.0698], ["N", 0.6667, 0.8333, 0.0698], ["N", 0.5, 0.0, 0.0698], ["N", 0.6667, 0.3333, 0.0698], ["N", 0.8333, 0.6667, 0.0698], ["N", 0.8333, 0.1667, 0.0698], ["Ga", 0.0, 0.5, 0.1121], ["Ga", 0.1667, 0.8333, 0.1121], ["Ga", 0.0, 0.0, 0.1121], ["Ga", 0.1667, 0.3333, 0.1121], ["Ga", 0.3333, 0.6667, 0.1121], ["Ga", 0.3333, 0.1667, 0.1121], ["Ga", 0.5, 0.5, 0.1121], ["Ga", 0.6667, 0.8333, 0.1121], ["Ga", 0.5, 0.0, 0.1121], ["Ga", 0.6667, 0.3333, 0.1121], ["Ga", 0.8333, 0.6667, 0.1121], ["Ga", 0.8333, 0.1667, 0.1121], ["N", 0.1667, 0.6667, 0.1259], ["N", 0.3333, 1.0, 0.1259], ["N", 0.1667, 0.1667, 0.1259], ["N", 0.3333, 0.5, 0.1259], ["N", 0.5, 0.8333, 0.1259], ["N", 0.5, 0.3333, 0.1259], ["N", 0.6667, 0.6667, 0.1259], ["N", 0.8333, 1.0, 0.1259], ["N", 0.6667, 0.1667, 0.1259], ["N", 0.8333, 0.5, 0.1259], ["N", 0.0, 0.8333, 0.1259], ["N", 1.0, 0.3333, 0.1259], ["Ga", 0.1667, 0.6667, 0.1681], ["Ga", 0.3333, 1.0, 0.1681], ["Ga", 0.1667, 0.1667, 0.1681], ["Ga", 0.3333, 0.5, 0.1681], ["Ga", 0.5, 0.8333, 0.1681], ["Ga", 0.5, 0.3333, 0.1681], ["Ga", 0.6667, 0.6667, 0.1681], ["Ga", 0.8333, 1.0, 0.1681], ["Ga", 0.6667, 0.1667, 0.1681], ["Ga", 0.8333, 0.5, 0.1681], ["Ga", 0.0, 0.8333, 0.1681], ["Ga", 1.0, 0.3333, 0.1681], ["N", 0.0, 0.5, 0.1819], ["N", 0.1667, 0.8333, 0.1819], ["N", 0.0, 0.0, 0.1819], ["N", 0.1667, 0.3333, 0.1819], ["N", 0.3333, 0.6667, 0.1819], ["N", 0.3333, 0.1667, 0.1819], ["N", 0.5, 0.5, 0.1819], ["N", 0.6667, 0.8333, 0.1819], ["N", 0.5, 0.0, 0.1819], ["N", 0.6667, 0.3333, 0.1819], ["N", 0.8333, 0.6667, 0.1819], ["N", 0.8333, 0.1667, 0.1819], ["Ga", 0.0, 0.5, 0.2241], ["Ga", 0.1667, 0.8333, 0.2241], ["Ga", 0.0, 0.0, 0.2241], ["Ga", 0.1667, 0.3333, 0.2241], ["Ga", 0.3333, 0.6667, 0.2241], ["Ga", 0.3333, 0.1667, 0.2241], ["Ga", 0.5, 0.5, 0.2241], ["Ga", 0.6667, 0.8333, 0.2241], ["Ga", 0.5, 0.0, 0.2241], ["Ga", 0.6667, 0.3333, 0.2241], ["Ga", 0.8333, 0.6667, 0.2241], ["Ga", 0.8333, 0.1667, 0.2241], ["N", 0.1667, 0.6667, 0.2379], ["N", 0.3333, 1.0, 0.2379], ["N", 0.1667, 0.1667, 0.2379], ["N", 0.3333, 0.5, 0.2379], ["N", 0.5, 0.8333, 0.2379], ["N", 0.5, 0.3333, 0.2379], ["N", 0.6667, 0.6667, 0.2379], ["N", 0.8333, 1.0, 0.2379], ["N", 0.6667, 0.1667, 0.2379], ["N", 0.8333, 0.5, 0.2379], ["N", 0.0, 0.8333, 0.2379], ["N", 1.0, 0.3333, 0.2379], ["H", 0.3333, 1.0, 0.2599], ["H", 0.1667, 0.1667, 0.2599], ["H", 0.3333, 0.5, 0.2599], ["H", 0.5, 0.8333, 0.2599], ["H", 0.6667, 0.6667, 0.2599], ["H", 0.6667, 0.1667, 0.2599], ["H", 0.8333, 0.5, 0.2599], ["H", 0.0, 0.8333, 0.2599], ["H", 1.0, 0.3333, 0.2599], ["Y", 0.4568, 0.5232, 0.8222], ["O", 0.6649, 0.2095, 0.7535], ["O", 0.663, 0.59, 0.8423], ["O", 0.5826, 0.8944, 0.7007], ["Si", 0.4581, 0.8937, 0.8713], ["Y", 0.8476, 0.3866, 0.7329], ["O", 0.0182, 0.0823, 0.8601], ["O", 0.5205, 0.9986, 0.9641], ["Y", 0.7507, 0.5093, 0.8042], ["O", 0.1719, 0.3014, 0.6425], ["O", 0.1468, 0.2688, 0.9029], ["O", 0.1276, 0.6143, 0.8533], ["O", 0.0278, 0.3861, 0.7133], ["O", 0.0653, 0.7025, 0.7132], ["Si", 0.757, 0.2633, 0.8261], ["O", 0.8602, 0.3579, 0.91], ["O", 0.319, 0.9381, 0.7077], ["O", 0.3009, 0.7176, 0.7322], ["O", 0.1455, 0.8297, 0.6466], ["Y", 0.2464, 0.9573, 0.9142], ["O", 0.1966, 0.3828, 0.9601], ["O", 0.2016, 0.8897, 0.958], ["O", 0.8455, 0.5409, 0.76], ["O", 0.8115, 0.7879, 0.8828], ["O", 0.5028, 0.9559, 0.7649], ["O", 0.6432, 0.3111, 0.8369], ["O", 0.853, 0.7609, 0.7938], ["Si", 0.6496, 0.657, 0.655], ["O", 0.5144, 0.9966, 0.6451], ["Si", 0.7582, 0.8416, 0.7931], ["Y", 0.8921, 0.548, 0.9299], ["O", 0.3625, 0.6587, 0.9631], ["O", 0.2869, 0.4393, 0.696], ["O", 0.6719, 0.8361, 0.9573], ["Y", 0.5026, 0.8243, 0.9303], ["O", 0.4978, 0.3826, 0.7278], ["O", 0.6651, 0.8065, 0.6443], ["Si", 0.0432, 0.1077, 0.8943], ["O", 0.3802, 0.3288, 0.8429], ["O", 0.4538, 0.1377, 0.7916], ["O", 0.3865, 0.796, 0.843], ["O", 0.9886, 0.043, 0.9619], ["O", 0.7877, 0.9175, 0.7612], ["Y", 0.7648, 0.0209, 0.673], ["Si", 0.3529, 0.5129, 0.9505], ["Si", 0.159, 0.1562, 0.6552], ["O", 0.0749, 0.9946, 0.9087], ["O", 0.015, 0.0214, 0.645], ["Si", 0.5756, 0.1083, 0.7807], ["O", 0.5126, 0.208, 0.6869], ["O", 0.5232, 0.5121, 0.6409], ["O", 0.4669, 0.477, 0.9635], ["O", 0.997, 0.4789, 0.9595], ["O", 0.7981, 0.6684, 0.6444], ["O", 0.8886, 0.073, 0.9066], ["Y", 0.6605, 0.267, 0.8863], ["O", 0.5839, 0.8685, 0.883], ["Y", 0.3435, 0.0028, 0.6631], ["Y", 0.1077, 0.4312, 0.6683], ["Y", 0.5478, 0.0472, 0.7194], ["O", 0.5433, 0.4652, 0.7836], ["Y", 0.3609, 0.3776, 0.8875], ["O", 0.2849, 0.5914, 0.808], ["O", 0.331, 0.5398, 0.8589], ["O", 0.8755, 0.8288, 0.7165], ["O", 0.8069, 0.2213, 0.8553], ["O", 0.824, 0.9457, 0.8203], ["O", 0.6772, 0.1182, 0.8067], ["O", 0.6008, 0.623, 0.6879], ["O", 0.3052, 0.6266, 0.651], ["Y", 0.9588, 0.6602, 0.6714], ["Si", 0.2191, 0.8028, 0.7277], ["O", 0.7313, 0.1962, 0.6922], ["Y", 0.2542, 0.0954, 0.7711], ["Si", 0.8974, 0.9661, 0.7335], ["Y", 0.414, 0.7323, 0.7743], ["O", 0.7992, 0.1655, 0.962], ["O", 0.6202, 0.0994, 0.9172], ["Si", 0.0759, 0.7152, 0.8678], ["O", 0.1852, 0.8627, 0.757], ["O", 0.919, 0.6654, 0.8516], ["Si", 0.6486, 0.145, 0.9503], ["O", 0.7237, 0.5098, 0.8928], ["O", 0.3558, 0.8463, 0.8994], ["Y", 0.8659, 0.8722, 0.9342], ["O", 0.8497, 0.687, 0.9582], ["O", 0.8984, 0.0838, 0.7128], ["O", 0.1853, 0.0434, 0.8124], ["O", 0.5134, 0.0509, 0.8609], ["Y", 0.7829, 0.0158, 0.8623], ["O", 0.6433, 0.2849, 0.9601], ["O", 0.3915, 0.5535, 0.9173], ["Y", 0.4311, 0.6699, 0.7002], ["Y", 0.0019, 0.9091, 0.8354], ["Y", 0.1307, 0.2678, 0.7254], ["Si", 0.4515, 0.443, 0.7544], ["Y", 0.3826, 0.1363, 0.8413], ["O", 0.997, 0.5217, 0.6456], ["Y", 0.9851, 0.2928, 0.9334], ["O", 0.0541, 0.0431, 0.7483], ["O", 0.878, 0.1959, 0.6448], ["O", 0.3952, 0.1883, 0.8912], ["Y", 0.9514, 0.7526, 0.751], ["O", 0.6721, 0.3258, 0.6431], ["O", 0.0537, 0.7053, 0.9021], ["Si", 0.2735, 0.6277, 0.8419], ["O", 0.2876, 0.3157, 0.7611], ["O", 0.196, 0.1704, 0.689], ["O", 0.7783, 0.4481, 0.6922], ["O", 0.8601, 0.3901, 0.8058], ["Si", 0.6795, 0.2955, 0.6764], ["O", 0.5922, 0.743, 0.7973], ["O", 0.1687, 0.8811, 0.8601], ["Si", 0.7687, 0.6362, 0.8698], ["O", 0.4479, 0.587, 0.7464], ["O", 0.3024, 0.1623, 0.6417], ["Y", 0.4412, 0.3742, 0.6845]]}, "definitions": "The barrier for holes is the channel's valence edge less the insulator's, and that for electrons is the insulator's conduction edge less the channel's. By our own rule, the glass's valence edge passes over one filled level for every 20 anions, which in oxides usually puts it 0.2 to 0.7 eV under the highest, and with nitrogen can put it further. Its conduction edge passes over up to as many empty levels that are spread over fewer than ten atoms.", "run_times": ["r²SCAN and HSE06 on the channel's crystal (4 atoms): 11 s on 16 vCPUs (Intel Xeon).", "melt, quench and vibrations of the glass with PET-MAD, 6 runs (108 atoms): 786 to 2,354 s each on 4 vCPUs (AMD EPYC, Intel Xeon).", "r²SCAN relaxation of the glass in the DFT code, 6 runs (108 atoms): 112 to 362 s each on 16 vCPUs (AMD EPYC, Intel Xeon).", "levels of the glass in the DFT code, once with HSE06 and twice with dielectric-dependent PBE0, 6 runs (108 atoms): 221 to 355 s each on 16 vCPUs (AMD EPYC, Intel Xeon).", "melt and quench of the insulator on the channel with PET-MAD, 10 runs (285 atoms): 1,086 to 1,793 s each on 16 vCPUs (AMD EPYC).", "r²SCAN relaxation of the stack in the DFT code, 10 runs (375 atoms): 290 to 603 s each on 16 vCPUs (AMD EPYC, Intel Xeon)."]}